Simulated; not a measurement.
{"material": "Fd-3m MgAl₂O₄(100) on P4/mmm TiAl(110)", "what": "A dielectric film's permittivity, and the inverse capacitance of its ideal interface, calculated in r²SCAN+rVV10", "check_against_measurements": "The interface capacitance from this method failed its check against measurements, so it is only an ideal, abrupt interface's and shouldn't be taken for a real device's. On six measured capacitors it did worse than guessing, being about 60 m²/F too low for two of amorphous Al₂O₃, for which sapphire stood in, and from 7 too low to 9 too high for the others. The permittivities were far better than guessing, but also missed the bars that were set beforehand: the static one through a few crystals with soft modes, and the electronic one narrowly.", "cell": {"method": "Both lattices are from r²SCAN+rVV10 in VASP, and the electrode is strained to fit the film. This is the pair's smallest fit, whose faces needn't be those that would grow. The learned potential PET-MAD, with D3's dispersion, relaxed 32 placings and chose the endings and how the two lie. r²SCAN+rVV10 in our DFT code then relaxed the stack to 0.01 eV/Å, within any symmetry that it nearly had, and with the electrode's last 3 Å held where that potential left it. The DFT runs have no spin. It wasn't searched for unstable modes, and nothing tests whether the two would react.", "film": {"bulk_lattice_lengths_A": [8.062, 8.062, 8.062], "atoms": 77, "thickness_between_outer_atoms_A": 22.7, "plane_at_the_interface_before_relaxing": "2 O and 1 Al"}, "electrode": {"bulk_lattice_lengths_A": [2.806, 2.806, 4.061], "atoms": 20, "thickness_between_outer_atoms_A": 8.1, "plane_at_the_interface_before_relaxing": "2 Ti and 2 Al", "strain_in_the_plane": "+1.6% and −0.8%"}, "shortest_distance_across": "1.86 Å, from the electrode's Ti to the film's O"}, "definitions": "The permittivity is along the film's normal. For a film of thickness t, 1/C per area is t/(ε ε₀) plus this one interface's inverse capacitance, and a capacitor's other interface adds its own. t counts from where the film would begin if all its atoms had the density of its middle, and each Å by which that plane is moved into the film adds 11.29/ε m²/F. A negative value only means that the film acts thinner than t. The added oxide thickness is the same quantity in Å of SiO₂. The electrode's imperfect screening is included. A small part of that, the Fermi level's rise within its bands, was worked out from its levels outside the program. Here t counts from 1.75 Å above the electrode's highest atom. Our DFT code's own output counts t from the input's dielectric_boundary, midway between the two sides, and lacks that small part, so it prints another value.", "with_relaxed_ions": {"method": "r²SCAN+rVV10, on 5×5 k-points with 0.15 eV of Gaussian smearing. A charged sheet over the film draws in 3×10¹² electrons per cm², and the values come from a straight line through the potential's change in the film. The ions relax in its field, at 0 K, with the film free along its normal and in shear but clamped in its plane. Constant forces cancel those that the first relaxation left.", "program": "Our DFT code (PAW, 500 eV)", "known_error": "The permittivity was a median of 4% from measurements at room temperature, on 39 crystals, but four of the five measured above 30 came out 18 to 110% too high. The inverse capacitance failed its check, and in trials on about 40 stacks a thicker film, a tighter relaxation or an electrode's finer k-mesh moved it by up to 0.8 m²/F, but for one that then fell into another structure.", "warnings": ["Some of these results are doubtful; see the notes after them."], "errors_from_the_lines_bend_and_any_leak_alone": {"permittivity": 0.1, "inverse_capacitance_m2_per_F": 0.3}, "static_permittivity": 7.96, "inverse_interface_capacitance_m2_per_F": 0.4, "added_oxide_thickness_A": 0.2, "notes_on_the_results": {"warnings": ["The gate stack's results may be inaccurate because the permittivity varies by 1.5% near the middle of the film. Use a thicker film of one material."]}}, "with_frozen_ions": {"method": "r²SCAN+rVV10, on 5×5 k-points with 0.15 eV of Gaussian smearing. A charged sheet over the film draws in 3×10¹² electrons per cm², and the values come from a straight line through the potential's change in the film. The ions are frozen.", "program": "Our DFT code (PAW, 500 eV)", "known_error": "The permittivity was 5% too high on average, against 36 measured crystals. This inverse capacitance wasn't compared with measurements. A k-mesh twice as fine moved it by up to 0.3 m²/F on ten electrodes. VASP repeated it within 0.5 on five of the six stacks that had a value in both codes.", "errors_from_the_lines_bend_and_any_leak_alone": {"permittivity": 0.005, "inverse_capacitance_m2_per_F": 0.07}, "electronic_permittivity": 2.94, "inverse_interface_capacitance_m2_per_F": 0.7, "added_oxide_thickness_A": 0.2}, "bulk_crystal": {"method": "The dielectric response of the film's bulk crystal in r²SCAN+rVV10, along the film's normal, at 0 K and in a fixed cell", "program": "our DFT code", "known_error": "Against measurements, the electronic value was 5% too high on average (41 crystals). The static one was a median of 5% off (43), but up to 60% too high where a mode is soft, and over three times too high in rutile.", "pressure_at_this_lattice_GPa": 0.7, "static_permittivity": 7.88, "electronic_permittivity": 2.94}, "structure": {"about": "As relaxed above. The first 77 atoms are the film's.", "cell_in_the_plane_A": [[5.7, 0.0], [0.0, 5.7]], "symbols": "O Al O Mg O O Al Al O O Mg O O Al Al O O Mg O O Al Al O O Mg O O Al Al O O Mg O O Al Al O O Mg O O Al Al O O Mg O O Al Al O O Mg O O Al Al O O Mg O O Al Al O O Mg O O Al Al O O Mg O Al O Ti Al Ti Al Ti Al Ti Al Ti Al Ti Al Ti Al Ti Al Ti Al Ti Al", "positions_A": "4.15 0.40 38.49; 2.83 1.16 37.87; 1.26 1.78 37.93; 5.62 0.28 37.33; 2.79 4.00 36.24; 2.96 1.55 36.11; 1.35 2.79 36.21; 4.22 2.93 35.87; 5.58 1.61 35.86; 5.65 4.16 36.12; 2.88 5.58 35.08; 4.43 2.95 34.07; 1.26 2.89 34.19; 0.04 4.33 34.06; 5.71 1.46 34.03; 1.30 5.73 33.95; 4.44 5.72 33.92; 2.80 2.87 33.02; 0.02 1.30 32.13; 0.04 4.46 32.13; 4.29 0.01 32.02; 1.45 0.03 32.02; 2.86 4.45 31.91; 2.87 1.29 31.91; 0.01 2.88 31.01; 1.59 0.03 30.11; 4.14 0.02 30.11; 2.87 1.45 30.00; 2.86 4.30 30.00; 4.14 2.87 29.89; 1.59 2.87 29.89; 5.72 0.02 28.99; 2.86 4.15 28.09; 2.86 1.60 28.09; 1.44 2.87 27.98; 4.29 2.87 27.98; 0.01 1.60 27.87; 5.71 4.15 27.87; 2.86 0.02 26.97; 4.44 2.87 26.07; 1.29 2.87 26.07; 0.01 4.30 25.96; 0.01 1.45 25.96; 1.28 0.02 25.85; 4.44 0.02 25.85; 2.86 2.87 24.95; 5.71 1.30 24.05; 5.71 4.45 24.05; 4.29 0.02 23.94; 1.44 0.02 23.94; 2.86 4.45 23.83; 2.86 1.30 23.83; 5.72 2.87 22.93; 1.59 0.02 22.03; 4.13 0.02 22.03; 2.86 1.45 21.92; 2.86 4.31 21.92; 4.13 2.89 21.81; 1.60 2.88 21.81; 5.71 5.68 20.91; 2.86 4.16 19.99; 2.87 1.60 20.01; 1.46 2.88 19.89; 4.28 2.88 19.91; 0.03 1.60 19.87; 0.03 4.11 19.77; 2.89 0.04 18.84; 4.43 2.81 17.96; 1.29 2.79 17.97; 5.66 4.26 17.82; 5.68 1.38 18.06; 1.29 0.02 17.69; 4.54 5.70 17.88; 2.87 2.79 16.75; 0.22 4.22 15.98; 1.51 5.57 15.87; 2.76 1.14 15.81; 0.04 4.08 6.00; 0.04 1.23 6.00; 4.32 5.50 7.97; 1.47 5.50 7.92; 0.03 4.06 9.92; 0.06 1.22 9.94; 4.34 5.50 11.89; 1.47 5.50 11.95; 5.72 4.07 14.11; 0.06 1.21 13.80; 2.89 1.23 6.00; 2.89 4.08 6.00; 1.47 2.65 7.97; 4.32 2.65 7.92; 2.91 1.24 9.93; 2.89 4.08 9.94; 1.47 2.65 11.89; 4.33 2.66 11.95; 2.92 1.26 13.96; 2.89 4.09 13.85"}, "run_times": ["structure search with the learned potential PET-MAD and D3 (97 atoms): 234 s on 16 vCPUs (AMD EPYC).", "r²SCAN+rVV10 relaxation of the stack in our DFT code (97 atoms): 376 s on 16 vCPUs (AMD EPYC).", "r²SCAN+rVV10 gating of the stack with frozen ions in our DFT code (97 atoms): 351 s on 16 vCPUs (AMD EPYC).", "r²SCAN+rVV10 gating of the stack with relaxed ions in our DFT code (97 atoms): 807 s on 32 vCPUs (AMD EPYC).", "r²SCAN+rVV10 dielectric response of the bulk crystal in our DFT code (14 atoms): 46 s on 16 vCPUs (AMD EPYC)."]}